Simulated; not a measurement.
{"formula": "MnRhPtAl", "space_group": "I-4m2", "property": "magnetic moments under pressure", "method": {"name": "r²SCAN, from cells of slightly less and more volume with the shape and atoms relaxed, at 0 K", "program": "dft", "known_error": "In our tests of r²SCAN on three strongly magnetic metals, the net moment's fall with pressure was within 12% of the measured one in two of them, but three times too small in YFe₂, and in 29 crystals whose d ln m/d ln V was 1 or more, another meta-GGA found no magnetic order in half, and typically differed by a factor of two in the rest."}, "notes": ["The values leave out spin–orbit coupling.", "The remaining notes are on the crystal's structure and ground state.", "r²SCAN can give a metal moments that are too large, or that the real one lacks, and can choose the wrong order."], "caution": "The crystal's structure or ground state is in some doubt; see the notes after the results.", "structure": {"cell": {"a": 4.113, "c": 6.644}, "sites": [["Mn", "2a", 0, 0, 0], ["Rh", "2c", 0, 0.5, 0.25], ["Pt", "2d", 0, 0.5, 0.75], ["Al", "2b", 0, 0, 0.5]], "relaxed_in": "r²SCAN", "starting_structure": "a calculated one from the Alexandria database"}, "values": {"log_moment_slope_with_log_volume": 0.41, "hydrostatic_bulk_modulus_GPa": 197}, "ground_state": {"method": "r²SCAN", "program": "dft", "energy_above_hull_meV_per_atom": 66, "magnetic_order": "antiferromagnetic"}, "notes_on_the_results": {"notes": ["With 2% less and more volume (steps of 0.02 in ln V), and the shape and atoms relaxed, in the same magnetic order, the pressure changes by +4.13 and −3.75 GPa, which is a bulk modulus of 197 GPa. Each 1% of volume changes a by 0.35% and c by 0.29%.", "The integral of the spin density's size, which is 1.11 μB per atom, changes by −0.82% when squeezed and by +0.81% when stretched, so d ln m/d ln V is 0.41.", "The remaining notes are on the crystal's structure and ground state.", "The crystal's relaxation began in space group F-43m with 4 atoms in the primitive cell, and didn't keep that symmetry.", "Against the structure on which the magnetic orders were first compared, the lowest one's relaxation strains the crystal by up to 8.8%."]}, "run_times": {"this_property": ["r²SCAN relaxation in a fixed cell, 5 runs (8 atoms, 720 k-points, spin-polarised, 1 step): 22 to 27 s each on 16 vCPUs (Intel Xeon), summing to 2.1 min."]}}